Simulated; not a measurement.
{"formula": "CuTaN2", "space_group": "R-3m", "property": "phonon spectrum", "method": {"name": "harmonic phonons by finite displacements in r²SCAN", "program": "Our DFT code for the forces and phonopy 4.13 for the interpolation, with our own scripts for the force constants and sums", "known_error": "In our tests of r²SCAN, 11 of 136 crystals with a measured structure had an imaginary mode, and in 7 crystals whose lowest mode was at 20i to 73i cm⁻¹, VASP's lay within 9 cm⁻¹ of it."}, "notes": ["The force constants are from frozen waves at 8 distinct wavevectors, on a superlattice that is at least 12 Å across.", "The LO–TO splitting is from Born charges and ε∞ found by perturbation theory in our DFT code with r²SCAN.", "The zone's boundary is listed only where a wave doubles the cell.", "The dispersion's lines are in the reciprocal axes of the conventional cell, and run from Γ up to the wave that doubles the primitive cell. A point with * is interpolated, which is least sure for the lowest branches, and can make a real mode imaginary. At ζ = 0 the longitudinal modes have their shift for that direction. A mode with * that lies below the lowest calculated one may be the interpolation's own error.", "A negative frequency is an imaginary one.", "Wavevectors q are in the reciprocal axes of the conventional cell.", "The values leave out spin–orbit coupling."], "caution": "Some of these results are doubtful; see the notes after them.", "values": {"has_imaginary_modes": true, "most_imaginary_frequency_cm-1": -77, "most_imaginary_at": "q = (0, 1/2, 1)", "highest_frequency_cm-1": 802, "optical_frequencies_at_gamma_cm-1": [68, 68, 190, 190, 251, 524, 524, 655, 795], "frequencies_at_zone_boundary_cm-1": {"q = (0, 1/2, 1)": [-77, 16, 20, 79, 204, 280, 372, 417, 480, 632, 704, 735], "q = (1/2, 0, 1/2)": [-69, 30, 36, 75, 241, 260, 372, 410, 488, 641, 703, 735], "q = (0, 0, 3/2)": [24, 24, 89, 89, 147, 158, 158, 259, 526, 526, 697, 802]}, "dispersion_cm-1": {"(ζ, 0, 0)": {"ζ = 0": [0, 0, 0, 68, 87, 190, 251, 524, 524, 538, 655, 795], "ζ = 3/8*": [-41, 42, 43, 75, 216, 253, 339, 414, 498, 632, 699, 744], "ζ = 3/4": [54, 62, 80, 94, 183, 251, 285, 433, 507, 579, 685, 770], "ζ = 9/8*": [53, 74, 84, 102, 123, 216, 255, 418, 492, 514, 691, 791], "ζ = 3/2": [-77, 16, 20, 79, 204, 280, 372, 417, 480, 632, 704, 735]}, "(ζ, ζ, 0)": {"ζ = 0": [0, 0, 0, 68, 87, 190, 251, 524, 524, 538, 655, 795], "ζ = 1/6*": [22, 57, 72, 84, 202, 231, 354, 431, 493, 605, 690, 756], "ζ = 1/4": [-69, 44, 63, 138, 234, 235, 405, 435, 483, 643, 703, 727], "ζ = 1/3*": [-88, 48, 51, 190, 211, 249, 402, 466, 470, 674, 708, 708], "ζ = 1/2": [-77, 16, 20, 79, 204, 280, 372, 417, 480, 632, 704, 735]}, "(0, 0, ζ)": {"ζ = 0": [0, 0, 0, 68, 68, 190, 190, 275, 524, 524, 708, 795], "ζ = 3/8*": [11, 11, 52, 70, 70, 186, 186, 273, 524, 524, 706, 796], "ζ = 3/4*": [19, 19, 77, 77, 99, 176, 176, 269, 525, 525, 702, 798], "ζ = 9/8*": [23, 23, 85, 85, 133, 163, 163, 262, 525, 525, 698, 801], "ζ = 3/2": [24, 24, 89, 89, 147, 158, 158, 259, 526, 526, 697, 802]}}, "density_of_states": {"bin_width_cm-1": 50, "percent_of_modes": [8, 17, 4, 3, 9, 6, 2, 3, 9, 8, 3, 1, 5, 6, 8, 3, 0], "percent_imaginary": 4.8}, "mean_frequency_cm-1": null, "zero_point_energy_meV_per_atom": null, "vibrational_entropy_J_per_K_mol_atoms": null, "isochoric_heat_capacity_J_per_K_mol_atoms": null}, "structure": {"cell": {"a": 3.139, "c": 17.389}, "sites": [["Cu", "3a", 0, 0, 0], ["Ta", "3b", 0, 0, 0.5], ["N", "6c", 0, 0, 0.1061]], "relaxed_in": "r²SCAN", "starting_structure": "a calculated one from the Materials Project"}, "ground_state": {"method": "r²SCAN", "program": "our DFT code", "energy_above_hull_meV_per_atom": 149, "magnetic_order": "none"}, "notes_on_the_results": {"notes": ["There are imaginary modes at 4 of the 8 wavevectors that were calculated. The lowest calculated mode is 77i cm⁻¹ at q = (0, 1/2, 1). It has 90% of its kinetic energy on Ta, and moves the atoms mostly along c. Ta moves furthest. So the crystal would distort at 0 K, unless zero-point motion prevents it. Heat can make such a structure stable, which harmonic phonons can't show.", "The optical frequencies at Γ are without the shift of the longitudinal modes, which takes none above the highest.", "The sums over the modes don't count as values, since they need every mode to be real. With every imaginary mode, which is 4.8% of all, taken as a real one of the same size, the sums over the zone give a mean frequency of 337 cm⁻¹, a zero-point energy of 62.6 meV per atom, and at 298 K an entropy of 26.4 and a heat capacity of 19.2 J/(K·mol of atoms).", "The remaining notes are on the crystal's structure and ground state.", "At its size, the gap in r²SCAN is typically 20 to 40% too narrow, by our tests, and can be under half the real one."]}, "run_times": {"this_property": ["Our DFT code, r²SCAN single point, 7 runs (4 atoms, 1,600 k-points): 9 to 36 s each on 4 vCPUs (AMD EPYC), summing to 3.2 min.", "Our DFT code, r²SCAN single point, 27 runs: from 14 s (8 atoms, 800 k-points) to 48 s (16 atoms, 400 k-points) on 16 vCPUs (AMD EPYC), summing to 12 min.", "Our DFT code, r²SCAN DFPT permittivity and Born charges with their ground state (4 atoms, 500 k-points, 1,372-point k-mesh for the density and further k-points of its own for the field's response): 50 s on 4 vCPUs (AMD EPYC).", "phonopy, phonon spectrum and thermal properties from given force constants (4 atoms): 2 s on 4 vCPUs (Intel Xeon).", "phonopy, phonon density of states from given force constants (4 atoms): 2 s on 4 vCPUs (Intel Xeon).", "phonopy, phonon dispersion from given force constants (4 atoms): 1 s on 4 vCPUs (Intel Xeon).", "Together these used 3.5 vCPU-hours."]}}